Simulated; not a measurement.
{"formula": "Ta5B2As", "space_group": "I4/mcm", "property": "electric field gradients and quadrupole couplings", "method": {"name": "r²SCAN", "program": "dft", "known_error": "In our tests on 74 crystals, 83 quadrupole couplings of various elements lay typically 10% from the measured ones, and within 25% four times in five, though small ones can be far off."}, "notes": ["The gradients are for atoms at rest. Vzz is the tensor's principal value of largest size. A coupling is the size of eQVzz/h, for the isotope's tabulated quadrupole moment Q (Stone, IAEA, INDC(NDS)-0833, 2021). A site's number counts its element's sites in the structure's order.", "Spin–orbit coupling is left out, which can move the gradients at and beside Ta. In our tests it moved some heavy elements' by next to nothing, and Bi's in Bi₂Se₃ by over half."], "caution": "Some of these results are doubtful; see the notes after them.", "values": {"sites": {"Ta1": {"Vzz_1e21_V_per_m2": 27.2, "asymmetry": 0.0, "isotope": "181Ta", "quadrupole_coupling_size_MHz": 2086, "highest_NQR_line_MHz": 447}, "Ta2": {"Vzz_1e21_V_per_m2": 11.7, "asymmetry": 0.67, "isotope": "181Ta", "quadrupole_coupling_size_MHz": 898, "highest_NQR_line_MHz": 183}, "B": {"Vzz_1e21_V_per_m2": 0.72, "asymmetry": 0.25, "isotope": "11B", "quadrupole_coupling_size_MHz": 0.711, "highest_NQR_line_MHz": 0.359}, "As": {"Vzz_1e21_V_per_m2": 7.04, "asymmetry": 0.0, "Vzz_axis": "along c (towards a neighbouring Ta)", "isotope": "75As", "quadrupole_coupling_size_MHz": 52.9, "highest_NQR_line_MHz": 26.5}}}, "structure": {"cell": {"a": 6.234, "c": 11.576}, "sites": [["Ta", "4c", 0, 0, 0], ["Ta", "16l", 0.1649, 0.6649, 0.1386], ["B", "8h", 0.38, 0.88, 0], ["As", "4a", 0, 0, 0.25]], "relaxed_in": "r²SCAN", "starting_structure": "a calculated one, made by putting other elements into a structure from the Materials Project or the Crystallography Open Database and relaxing it with the learned potential PET-OMat"}, "ground_state": {"method": "r²SCAN", "program": "dft", "energy_above_hull_meV_per_atom": 0, "magnetic_order": "none"}, "notes_on_the_results": {"notes": ["By Löwdin's projections, As's p orbital along the axis of Vzz holds 1.17 electrons, and the two across it 1.24 each on average. These counts move charge from anions to cations, so they compare only between sites with like neighbours, and to about 0.03 electron. In our tests an imbalance of under 0.2 electron followed the gradient poorly.", "At Ta1, Ta2 and B, a coarser mesh of k-points may change the gradient by up to a quarter, or by 0.04 × 10²¹ V/m² where it is small."]}, "run_times": {"this_property": ["r²SCAN single point with electric field gradients (16 atoms, 800 k-points): 11 s on 16 vCPUs (AMD EPYC).", "r²SCAN single point with electric field gradients (16 atoms, 432 k-points): 22 s on 4 vCPUs (AMD EPYC).", "r²SCAN single point (16 atoms, 432 k-points): 37 s on 4 vCPUs (AMD EPYC).", "Together these used 6.9 vCPU-minutes."]}}